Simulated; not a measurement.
{"formula": "SnF2", "space_group": "P4_12_12", "property": "relaxed structure and formation energy", "method": {"name": "r²SCAN", "program": "our DFT code", "known_error": "On oxides and halides in our tests, it missed measured formation enthalpies by 0.07 eV per atom and volumes by 1% on average. Its competing phases and elements may have used any of our builds. Put on one zero, their energies agreed within 0.13 meV per atom in nine of ten, but about one magnetic run in fifty ended in another state."}, "notes": ["A learned potential took the relaxation's first steps, and DFT finished it. No distortion of lower symmetry was looked for, except any that an order of spins or orbitals brings, so the crystal may be unstable against one.", "The values with spin–orbit coupling rest on a further run, with no atom moved. All the others leave it out. In our tests on six compounds, our DFT code and VASP differed by 0.01 eV per atom on average in the coupling's effect on the formation energy.", "The hull is built from a list of measured and predicted phases of these elements, in the same method. Most of those were relaxed by a learned potential and then loosely by DFT, which in a few left the potential's cell as it was.", "The formation energy is relative to grey Sn and F₂ molecules.", "A real form can lie above another if it is made at high pressure or temperature. DFT can also misrank two forms, as r²SCAN puts rutile above anatase, and hcp Co above bcc.", "The gap of a halide in r²SCAN is typically 25 to 35% too narrow, by our tests."], "structure": {"cell": {"a": 5.056, "c": 8.594}, "sites": [["Sn", "4a", 0.0024, 0.0024, 0], ["F", "8b", 0.1349, 0.2789, 0.6569]], "relaxed_in": "r²SCAN", "before_relaxation": {"source": "a calculated one from the Materials Project", "space_group": "P4_12_12", "cell": {"a": 5.041, "c": 8.435}, "sites": [["Sn", "4a", 0.0108, 0.0108, 0], ["F", "8b", 0.136, 0.2666, 0.6632]]}}, "values": {"formation_energy_eV_per_atom": -2.398, "energy_above_hull_meV_per_atom": 8, "cohesive_energy_eV_per_atom": 4.07, "band_gap_eV": 3.66, "gap_is_direct": false, "least_direct_gap_eV": 4.26, "density_g_per_cm3": 4.74, "volume_Å3_per_atom": 18.31, "magnetic_order": "none", "formation_energy_with_spin_orbit_eV_per_atom": -2.387, "band_gap_with_spin_orbit_eV": 3.64, "least_direct_gap_with_spin_orbit_eV": 4.19, "dimensions_of_bonding": 3, "is_polar": false, "nearest_neighbours_Å": {"Sn–F": 2.08}, "neighbours": {"Sn": "4 F (2 at 2.08 and 2 at 2.31 Å) [SnF₄, all to one side, with angles of 80, 88 and 153°]", "F": "2 Sn at 2.08 and 2.31 Å (145° apart)"}, "lowest_mixture_of_other_formulas": [{"formula": "Sn7F16", "space_group": "C2/c", "share_of_atoms": 0.958, "formation_energy_eV_per_atom": -2.487, "structure_is_by_analogy": true}, {"formula": "Sn", "share_of_atoms": 0.042}], "energy_above_that_mixture_meV_per_atom": -15}, "measured": ["The measured melting point is 488 K (quoted by Seko et al., arXiv:1310.1546, 2013).", "Measured on SnF2 (C2/c): cohesive energy 3.81 eV per atom (heats of formation).", "Measured on SnF2 (monoclinic, C2/c): density 4.87 g/cm³ (293 K).", "Measured on SnF2 (monoclinic, C2/c): density 4.8749 g/cm³ (single crystal, 293 K, buoyancy).", "Measured on SnF2 (monoclinic, C2/c): density 4.78 g/cm³ (292 K).", "Measured on SnF2 (C2/c): formation enthalpy -648.5 kJ/mol, or -2.24 eV/atom (298.15 K).", "Measured on SnF2 (monoclinic, C2/c): formation enthalpy -649 kJ/mol, or -2.24 eV/atom.", "Measured on SnF2 (C2/c): formation enthalpy -672.1 kJ/mol (at 298 K, by solution calorimetry).", "Measured on SnF2 (P212121): volume 18.11 Å³/atom (diffraction)."], "notes_on_the_results": {"notes": ["Through its 4 F, Sn shares corners with 4 Sn (Sn–F–Sn 145°).", "The crystal lies 8 meV per atom above another structure of this formula, one from our own calculations in space group Pbcn. That structure has a formation energy of −2.406 eV per atom and 17.5 Å³ per atom, and is listed with 12 atoms in its primitive cell. On its own mesh of k-points, that structure's gap is 3.4 eV in r²SCAN.", "Another structure of this formula, a measured one (COD 1523455) in space group C2/c, lies 4 meV per atom below the crystal, which counts as a tie, and its volume is about 4% smaller.", "The relaxed crystal is itself among the listed phases, one from the Materials Project, and the Materials Project or the COD lists a sample in its space group.", "No moments survive from a start with parallel spins.", "The band gap is indirect, from Γ to M. The least direct gap lies at a point near k = (0.25, 0.25, 0). Here k is in the reciprocal axes of the conventional cell."]}, "run_times": {"relaxation_and_ground_state": ["The learned potential PET-MAD, first guess at the structure, which DFT may not use (12 atoms): 16 s on 4 vCPUs (AMD EPYC).", "Our DFT code, r²SCAN single point, 3 runs (12 atoms): from 5 s (36 k-points) to 14 s (192 k-points) on 4 vCPUs (AMD EPYC), summing to 27 s.", "Our DFT code, r²SCAN relaxation (12 atoms, 75 k-points, 7 steps): 15 s on 4 vCPUs (AMD EPYC).", "Our DFT code, r²SCAN single point with band energies, 2 runs (12 atoms, 75 k-points): 10 s (bands at 20 k-points) and 15 s (bands at 39 k-points) on 4 vCPUs (AMD EPYC).", "Our DFT code, r²SCAN+SOC single point with band energies (12 atoms, 36 k-points, bands at 12 k-points): 9 s on 16 vCPUs (AMD EPYC).", "Together these used 7.9 vCPU-minutes."]}}